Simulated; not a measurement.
{"formula": "Cr2Ir", "space_group": "Fd-3m", "property": "Mössbauer parameters", "of": {"nucleus": "193Ir"}, "method": {"name": "r²SCAN", "program": "dft", "known_error": "In our tests its isomer shifts missed 7 measured ones by 0.12 mm/s on average, of a range of 2.5, but none was in an alloy."}, "notes": ["The parameters are for atoms at rest. They are calculated with harder PAW data than usual. Velocities are for the γ ray of 73 keV.", "The isomer shift is against Ir metal, from the density at the nucleus by a straight line that is fitted to the measured shifts of 7 sites. So few sites make the known error itself unsure, and five of them are complex ions, which we calculated in salts of our own choice.", "The line was fitted to shifts from −2.26 to +0.26 mm/s, so one outside that range may be further off.", "The values leave out spin–orbit coupling.", "The remaining notes are on the crystal's structure and ground state.", "r²SCAN puts the magnetic metals Cr, Fe and Co too low in energy beside many of their compounds, so one that has been made can seem unstable, most of all where that element is among its competing phases."], "structure": {"origin_choice": 2, "cell": {"a": 6.631}, "sites": [["Cr", "16c", 0, 0, 0], ["Ir", "8b", 0.375, 0.375, 0.375]], "relaxed_in": "r²SCAN", "starting_structure": "a calculated one from the Open Quantum Materials Database"}, "values": {"sites": {"Ir": {"isomer_shift_mm_per_s": 0.35, "quadrupole_splitting_mm_per_s": 0}}}, "ground_state": {"method": "r²SCAN", "program": "dft", "energy_above_hull_meV_per_atom": 212, "magnetic_order": "none"}, "notes_on_the_results": {"notes": ["By Löwdin's projections, Ir's d orbitals hold 7.91 electrons. These counts move charge from anions to cations, so they compare only between sites with like neighbours, and to about 0.03 electron."]}, "run_times": {"this_property": ["r²SCAN single point with electric field gradients, 2 runs (6 atoms, 800 eV cutoff): 20 s (14×14×14 k-mesh) and 33 s (5,488 k-points) on 4 vCPUs (AMD EPYC).", "r²SCAN single point (6 atoms, 11×11×11 k-mesh): 7 s on 4 vCPUs (AMD EPYC).", "Together these used 4.0 vCPU-minutes."]}}